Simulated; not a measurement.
{"formula": "PdTiTeO6", "space_group": "P-31c", "property": "phonon spectrum", "method": {"name": "harmonic phonons by finite displacements in r²SCAN", "program": "The DFT code for the forces and phonopy 4.13 for the interpolation, with our own scripts for the force constants and sums", "known_error": "In our tests of r²SCAN on magnetic insulators, mostly with a U, the highest optical frequency at Γ, without any longitudinal shift, was typically 1% from the measured one and at worst 35% (17 crystals), and the entropy, which lacks the spins' part, up to 22% too low (4)."}, "notes": ["The force constants are from frozen waves at 4 distinct wavevectors, on a superlattice that is at least 10 Å across.", "The LO–TO splitting is from Born charges and ε∞ found by perturbation theory with PBEsol+U, on the crystal as relaxed in PBEsol+U, with a U of 3.5 eV on Pd, so the longitudinal modes and the highest frequency are less sure than the rest.", "The optical frequencies at Γ are without the shift of the longitudinal modes.", "The sums over the modes are given whether or not the crystal survives to each temperature, and leave out anharmonicity, thermal expansion and the spins' part.", "An instability between the calculated wavevectors could be missed, as could a weak one to a uniform strain.", "The Debye temperature is that of a Debye spectrum with the same mean frequency, and can lie far from the usual one, which rests on the sound waves.", "The dispersion's lines are in the reciprocal axes of the conventional cell, and run from Γ up to the wave that doubles the primitive cell. A point with * is interpolated, which is least sure for the lowest branches, and can make a real mode imaginary. At ζ = 0 the longitudinal modes have their shift for that direction.", "The values leave out spin–orbit coupling.", "The remaining notes are on the crystal's structure and ground state.", "A non-collinear magnetic order, of which none was calculated, may be lower.", "r²SCAN can choose the wrong magnetic order, or give one to a crystal that really has none."], "caution": "The crystal's structure or ground state is in some doubt; see the notes after the results.", "values": {"has_imaginary_modes": false, "highest_frequency_cm-1": 702, "optical_frequencies_at_gamma_cm-1": [91, 91, 103, 112, 132, 132, 146, 163, 167, 174, 174, 223, 223, 260, 260, 275, 302, 317, 317, 331, 331, 338, 358, 358, 359, 359, 366, 449, 449, 457, 457, 500, 500, 506, 507, 507, 531, 569, 569, 575, 575, 593, 642, 645, 661, 661, 663, 663, 667, 676, 678], "highest_longitudinal_frequency_at_gamma_cm-1": 693, "frequencies_at_zone_boundary_cm-1": {"A": [54, 54, 54, 54, 86, 86, 119, 119, 158, 158, 158, 158, 180, 180, 240, 240, 240, 240, 286, 286, 326, 326, 326, 326, 355, 355, 358, 358, 358, 358, 454, 454, 454, 454, 503, 503, 503, 503, 540, 540, 573, 573, 573, 573, 644, 644, 662, 662, 662, 662, 671, 671, 676, 676], "M": [85, 92, 101, 104, 123, 128, 130, 133, 137, 142, 153, 182, 193, 202, 216, 236, 253, 256, 263, 290, 295, 311, 314, 317, 320, 336, 358, 358, 377, 399, 449, 464, 486, 495, 497, 499, 521, 522, 567, 568, 589, 592, 592, 601, 604, 610, 650, 652, 662, 669, 671, 677, 681, 702], "L": [93, 93, 105, 105, 112, 112, 136, 136, 146, 146, 162, 162, 196, 196, 222, 222, 263, 263, 270, 270, 309, 309, 315, 315, 323, 323, 357, 357, 390, 390, 456, 456, 491, 491, 497, 497, 528, 528, 567, 567, 578, 578, 594, 594, 618, 618, 650, 650, 666, 666, 674, 674, 689, 689]}, "dispersion_cm-1": {"(ζ, 0, 0)": {"ζ = 0": [0, 0, 0, 91, 91, 103, 112, 131, 132, 146, 163, 167, 174, 175, 223, 223, 260, 260, 275, 302, 317, 331, 331, 338, 348, 358, 359, 359, 366, 368, 449, 457, 457, 494, 500, 500, 506, 507, 531, 554, 569, 575, 575, 593, 642, 642, 645, 661, 663, 663, 667, 675, 678, 693], "ζ = 1/4*": [54, 61, 89, 106, 111, 118, 123, 131, 136, 157, 158, 161, 172, 175, 220, 236, 246, 264, 268, 297, 312, 318, 322, 333, 343, 348, 359, 360, 372, 384, 446, 457, 474, 496, 499, 503, 513, 528, 530, 561, 577, 580, 584, 593, 629, 634, 643, 653, 660, 662, 676, 678, 682, 697], "ζ = 1/2": [85, 92, 101, 104, 123, 128, 130, 133, 137, 142, 153, 182, 193, 202, 216, 236, 253, 256, 263, 290, 295, 311, 314, 317, 320, 336, 358, 358, 377, 399, 449, 464, 486, 495, 497, 499, 521, 522, 567, 568, 589, 592, 592, 601, 604, 610, 650, 652, 662, 669, 671, 677, 681, 702]}, "(ζ, ζ, 0)": {"ζ = 0": [0, 0, 0, 91, 91, 103, 112, 131, 132, 146, 163, 167, 174, 175, 223, 223, 260, 260, 275, 302, 317, 331, 331, 338, 348, 358, 359, 359, 366, 368, 449, 457, 457, 494, 500, 500, 506, 507, 531, 554, 569, 575, 575, 593, 642, 642, 645, 661, 663, 663, 667, 675, 678, 693], "ζ = 1/3*": [107, 107, 117, 117, 117, 127, 127, 127, 136, 141, 167, 167, 205, 205, 208, 238, 251, 251, 274, 274, 296, 296, 323, 323, 329, 329, 349, 352, 383, 401, 453, 468, 471, 471, 511, 517, 517, 523, 577, 577, 584, 593, 593, 599, 602, 602, 650, 650, 670, 670, 679, 679, 682, 687], "ζ = 1/2": [85, 92, 101, 104, 123, 128, 130, 133, 137, 142, 153, 182, 193, 202, 216, 236, 253, 256, 263, 290, 295, 311, 314, 317, 320, 336, 358, 358, 377, 399, 449, 464, 486, 495, 497, 499, 521, 522, 567, 568, 589, 592, 592, 601, 604, 610, 650, 652, 662, 669, 671, 677, 681, 702]}, "(0, 0, ζ)": {"ζ = 0": [0, 0, 0, 91, 91, 103, 126, 131, 131, 146, 163, 174, 174, 179, 223, 223, 260, 260, 276, 302, 317, 317, 331, 331, 338, 358, 358, 359, 359, 366, 449, 449, 457, 457, 500, 500, 507, 507, 531, 549, 569, 569, 575, 575, 642, 645, 661, 661, 663, 663, 667, 667, 675, 678], "ζ = 1/4*": [28, 28, 46, 78, 78, 104, 124, 128, 142, 142, 170, 170, 173, 180, 228, 228, 253, 253, 279, 296, 320, 320, 330, 330, 344, 358, 358, 359, 359, 363, 451, 451, 456, 456, 501, 501, 506, 506, 533, 546, 571, 571, 575, 575, 643, 645, 661, 661, 662, 662, 668, 671, 674, 678], "ζ = 1/2": [54, 54, 54, 54, 86, 86, 119, 119, 158, 158, 158, 158, 180, 180, 240, 240, 240, 240, 286, 286, 326, 326, 326, 326, 355, 355, 358, 358, 358, 358, 454, 454, 454, 454, 503, 503, 503, 503, 540, 540, 573, 573, 573, 573, 644, 644, 662, 662, 662, 662, 671, 671, 676, 676]}}, "density_of_states": {"bin_width_cm-1": 40, "percent_of_modes": [0, 2, 8, 10, 6, 4, 6, 6, 10, 4, 0, 5, 7, 4, 9, 3, 12, 3]}, "mean_frequency_cm-1": 384, "mean_frequency_by_element_cm-1": {"Pd": 145, "Ti": 299, "Te": 242, "O": 462}, "debye_temperature_of_the_mean_frequency_K": 737, "widest_gap_cm-1": 42, "branch_groups": [{"branches": 30, "range_cm-1": [0, 404], "kinetic_energy_percent": {"O": 47, "Pd": 20, "Te": 16, "Ti": 16}}, {"branches": 24, "range_cm-1": [446, 702], "kinetic_energy_percent": {"O": 91}}], "zero_point_energy_meV_per_atom": 71.5, "vibrational_free_energy_meV_per_atom": {"50 K": 71, "100 K": 70, "200 K": 62, "298 K": 47, "600 K": -34, "1000 K": -195}, "vibrational_entropy_J_per_K_mol_atoms": {"50 K": 1.0, "100 K": 4.2, "200 K": 11.3, "298 K": 17.8, "600 K": 32.5, "1000 K": 44.6}, "isochoric_heat_capacity_J_per_K_mol_atoms": {"50 K": 2.5, "100 K": 6.9, "200 K": 14.1, "298 K": 18.4, "600 K": 22.9, "1000 K": 24.2}, "isochoric_specific_heat_at_298_K_J_per_g_K": 0.438, "mean_on_site_force_constant_N_per_m": {"Pd": 149, "Ti": 324, "Te": 693, "O": 228}, "rms_displacement_along_one_axis_at_298_K_Å": {"Pd": 0.069, "Ti": 0.075, "Te": 0.061, "O": 0.078}, "rms_displacement_along_one_axis_at_0_K_Å": {"Pd": 0.035, "Ti": 0.041, "Te": 0.03, "O": 0.054}, "rms_displacement_by_axis_at_298_K_Å": {"Pd": {"c": 0.069, "perpendicular to c": 0.069}, "Ti": {"c": 0.094, "perpendicular to c": 0.064}, "Te": {"c": 0.068, "perpendicular to c": 0.058}, "O": {"c": 0.081, "perpendicular to c": 0.076}}}, "structure": {"cell": {"a": 5.151, "c": 9.204}, "sites": [["Pd", "2b", 0, 0, 0], ["Ti", "2c", "1/3", "2/3", 0.25], ["Te", "2d", "2/3", "1/3", 0.25], ["O", "12i", 0.0053, 0.3672, 0.6363]], "relaxed_in": "r²SCAN", "starting_structure": "a calculated one from the Alexandria database"}, "ground_state": {"method": "r²SCAN", "program": "dft", "energy_above_hull_meV_per_atom": 58, "magnetic_order": "antiferromagnetic"}, "notes_on_the_results": {"notes": ["The zone's boundary is listed only where a wave doubles the cell. The softest mode there has 36% of its kinetic energy on Te, 26% on O, 24% on Pd and 14% on Ti, and moves the atoms mostly perpendicular to c.", "The forces are those of its calculated antiferromagnetic order at 0 K.", "The remaining notes are on the crystal's structure and ground state.", "Without a U, the gap in r²SCAN of a compound with moments on an open d shell can be several times too narrow."]}, "run_times": {"this_property": ["r²SCAN single point, 48 runs (spin-polarised): from 8 s (18 atoms, 144 k-points) to 2.8 min (36 atoms, 72 k-points) on 16 vCPUs, summing to 55 min.", "PBEsol+U single point (18 atoms, 48 k-points, spin-polarised): 10 s on 4 vCPUs (Intel Xeon).", "PBEsol+U single point (18 atoms, 196 k-points, spin-polarised): 22 s on 16 vCPUs (Intel Xeon).", "PBEsol+U relaxation (18 atoms, 48 k-points, spin-polarised, 6 steps): 16 s on 16 vCPUs (Intel Xeon).", "PBEsol+U single point with band energies, 2 runs (18 atoms, 196 k-points, spin-polarised): 16 s (bands at 74 k-points) and 20 s (bands at 53 k-points) on 16 vCPUs (Intel Xeon).", "PBEsol+U DFPT permittivity and Born charges with their ground state (18 atoms, 75 k-points, further k-points of its own for the field's response, spin-polarised): 38 s on 16 vCPUs (Intel Xeon).", "phonopy, phonon spectrum and thermal properties from given force constants (18 atoms): 6 s on 4 vCPUs (AMD EPYC).", "phonopy, phonon density of states from given force constants (18 atoms): 3 s on 4 vCPUs (AMD EPYC).", "phonopy, phonon dispersion from given force constants (18 atoms): 2 s on 4 vCPUs (AMD EPYC).", "Together these used 15 vCPU-hours."]}}